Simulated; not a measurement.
{"material": "β-AlIn₀.₂₅Ga₀.₇₅O₃/β-Ga₂O₃ on β-Al₀.₇₅Ga₁.₂₅O₃(010)", "family": "junctions of β-Ga₂O₃'s alloys", "design": {"substrate": "beta-Al0.75Ga1.25O3", "face": "010", "first": "beta-AlIn0.25Ga0.75O3", "second": "beta-Ga2O3"}, "junction": "β-AlIn₀.₂₅Ga₀.₇₅O₃/β-Ga₂O₃ on β-Al₀.₇₅Ga₁.₂₅O₃(010)", "structure": "β-gallia", "substrate": "β-Al₀.₇₅Ga₁.₂₅O₃", "face": "(010)", "method": {"program": "dft", "version": "0.2.0 for most permittivities and relaxations of superlattices", "settings": "PAW at 520 eV. Each layer is relaxed in r²SCAN as a strained bulk crystal. Its band edges are those of a dielectric-dependent hybrid, which is PBE0 with its share of exact exchange set once to the inverse of the layer's electronic permittivity in r²SCAN. r²SCAN adds the shifts from a finer k-mesh and from spin–orbit coupling. The potentials at the atoms of an r²SCAN superlattice line up the two layers, whose middles are held while the interfaces relax, and the barriers are the mean of its two interfaces'."}, "check_against_measurements": {"summary": "The barrier for electrons was compared with 10 measured junctions of β-(Al,Ga)₂O₃ on β-Ga₂O₃ (Bhuiyan et al., 2020, 2021 and 2023; Wakabayashi et al., 2018), each a valence offset from photoemission plus measured gaps, with up to 52% Al, which was rounded to eighths. Its mean error was 0.07 eV in a value and 0.12 eV in a change between two junctions, but nine of the ten come from one laboratory and are uncertain by 0.15 to 0.2 eV, and four are on (100), which isn't offered here since its calculated value depends by up to 0.2 eV on where the alloy's cell is cut. The barrier for holes, on which the type of alignment rests, failed its check, and the face's effect, alloys with In or more Al, other substrates and the gaps are unchecked.", "properties": {"barrier for electrons": {"bar": "met", "least_change_taken_as_resolved": "0.2 eV"}}, "failed": {"barrier for holes": "an error in a change of 0.133 eV, against a bar of 0.06 and 0.125 for predicting no change"}}, "warnings": "An alloy is one small ordered cell, the interfaces are undoped, and the atoms don't vibrate. Whether a layer could be grown, or would relax its strain, separate or take another structure, is untested.", "definitions": "The barrier for electrons is the second layer's conduction edge less the first's, and that for holes is the first's valence edge less the second's. Of the four methods, the last is the result, and the only one that the check against measurements speaks of. The substrate only sets the lattice in the plane. Strain is positive under tension, against a lattice that in an alloy is interpolated linearly between calculated ones.", "barriers_from_the_first_layer_into_the_second_eV": {"r²SCAN": {"electrons": -0.61, "holes": 0.195}, "HSE06": {"electrons": -0.544, "holes": 0.176}, "dielectric-dependent hybrid": {"electrons": -0.649, "holes": -0.016}, "that hybrid with spin–orbit coupling": {"electrons": -0.649, "holes": -0.017}}, "calculated_alignment": "between straddling and staggered, as one barrier is under 0.1 eV", "layers": [{"material": "β-AlIn₀.₂₅Ga₀.₇₅O₃", "is_an_ordered_model_of_an_alloy": true, "strains_along_the_cell_vectors_in_the_plane_percent": [-0.5, -1.04], "principal_strains_in_the_plane_percent": [-1.36, -0.38], "strain_along_the_growth_percent": 0.23, "mean_bonds_A": {"In–O": 2.119, "Al–O": 1.942, "Ga–O in tetrahedra": 1.832, "Al–O in tetrahedra": 1.788}, "electronic_permittivity_r2scan": 3.39, "share_of_exact_exchange": 0.295, "orbitals_of_the_edges_r2scan": {"valence": {"O 2p": 0.979, "Al 3p": 0.006}, "conduction": {"O 2s": 0.289, "O 2p": 0.094, "In 5s": 0.16, "Al 3s": 0.135, "Al 3p": 0.008, "Ga 4s": 0.299, "Ga 4p": 0.01}}, "gap_eV": {"r²SCAN": 3.576, "HSE06": 4.678, "dielectric-dependent hybrid": 5.869, "that hybrid with spin–orbit coupling": 5.87}, "structure_before_relaxing_A": {"symbols": ["O", "O", "O", "O", "O", "O", "O", "O", "O", "O", "O", "O", "In", "Al", "Al", "Al", "Ga", "Al", "Ga", "Ga"], "cell": [[5.738, 0.0, 0.0], [-2.903396, 11.732079, 0.0], [0.0, 0.0, 3.036842]], "positions": [[0.15212, 1.935793, 0.0], [2.728206, 2.02965, 0.0], [0.034582, 5.819111, 0.0], [2.800022, 5.912968, 0.0], [0.106397, 9.70243, 0.0], [2.682484, 9.796286, 0.0], [4.25172, 0.046928, 1.518421], [1.558095, 3.83639, 1.518421], [4.134182, 3.930247, 1.518421], [-1.299578, 7.801833, 1.518421], [1.276508, 7.895689, 1.518421], [-1.417117, 11.685151, 1.518421], [2.949113, 3.988907, 0.0], [-0.114509, 7.743172, 0.0], [1.337189, 1.877133, 1.518421], [1.497415, 9.854947, 1.518421], [4.300404, 1.055887, 0.0], [-1.4658, 10.676192, 0.0], [-0.014102, 4.810153, 1.518421], [2.848706, 6.921927, 1.518421]]}, "structure_after_relaxing_A": {"symbols": ["O", "O", "O", "O", "O", "O", "O", "O", "O", "O", "O", "O", "In", "Al", "Al", "Al", "Ga", "Al", "Ga", "Ga"], "cell": [[5.738, 0.0, 0.0], [-2.903396, 11.732079, 0.0], [0.0, 0.0, 3.028014]], "positions": [[0.172858, 1.751741, 0.0], [2.630339, 1.83887, 0.0], [0.08072, 5.971603, 0.0], [2.833735, 6.104605, 0.0], [0.080886, 9.735283, 0.0], [2.658951, 9.824903, 0.0], [4.228905, -0.048521, 1.514007], [1.431472, 3.708278, 1.514007], [4.324715, 3.861229, 1.514007], [-1.201393, 7.883424, 1.514007], [1.254972, 8.013611, 1.514007], [-1.470219, 11.568715, 1.514007], [2.929046, 4.000389, 0.0], [-0.069162, 7.843979, 0.0], [1.286619, 1.709926, 1.514007], [1.47397, 9.883959, 1.514007], [4.268741, 0.970245, 0.0], [-1.493194, 10.63868, 0.0], [0.037995, 4.925701, 1.514007], [2.886082, 7.134175, 1.514007]]}}, {"material": "β-Ga₂O₃", "is_an_ordered_model_of_an_alloy": false, "strains_along_the_cell_vectors_in_the_plane_percent": [-1.22, -1.37], "principal_strains_in_the_plane_percent": [-1.43, -1.21], "strain_along_the_growth_percent": 0.84, "mean_bonds_A": {"Ga–O": 1.988, "Ga–O in tetrahedra": 1.836}, "electronic_permittivity_r2scan": 3.75, "share_of_exact_exchange": 0.267, "orbitals_of_the_edges_r2scan": {"valence": {"O 2p": 0.985, "Ga 3d": 0.013}, "conduction": {"O 2s": 0.324, "O 2p": 0.011, "Ga 4s": 0.658, "Ga 4p": 0.007}}, "gap_eV": {"r²SCAN": 3.161, "HSE06": 4.311, "dielectric-dependent hybrid": 5.204, "that hybrid with spin–orbit coupling": 5.204}, "structure_before_relaxing_A": {"symbols": ["O", "O", "O", "O", "O", "O", "O", "O", "O", "O", "O", "O", "Ga", "Ga", "Ga", "Ga", "Ga", "Ga", "Ga", "Ga"], "cell": [[5.738, 0.0, 0.0], [-2.903396, 11.732079, 0.0], [0.0, 0.0, 3.063247]], "positions": [[0.15212, 1.935793, 0.0], [2.728206, 2.02965, 0.0], [0.034582, 5.819111, 0.0], [2.800022, 5.912968, 0.0], [0.106397, 9.70243, 0.0], [2.682484, 9.796286, 0.0], [4.25172, 0.046928, 1.531623], [1.558095, 3.83639, 1.531623], [4.134182, 3.930247, 1.531623], [-1.299578, 7.801833, 1.531623], [1.276508, 7.895689, 1.531623], [-1.417117, 11.685151, 1.531623], [2.949113, 3.988907, 0.0], [-0.114509, 7.743172, 0.0], [1.337189, 1.877133, 1.531623], [1.497415, 9.854947, 1.531623], [4.300404, 1.055887, 0.0], [-1.4658, 10.676192, 0.0], [-0.014102, 4.810153, 1.531623], [2.848706, 6.921927, 1.531623]]}, "structure_after_relaxing_A": {"symbols": ["O", "O", "O", "O", "O", "O", "O", "O", "O", "O", "O", "O", "Ga", "Ga", "Ga", "Ga", "Ga", "Ga", "Ga", "Ga"], "cell": [[5.738, 0.0, 0.0], [-2.903396, 11.732079, 0.0], [0.0, 0.0, 3.06445]], "positions": [[0.144521, 1.948609, 0.0], [2.720323, 2.024743, 0.0], [0.021279, 5.822645, 0.0], [2.813325, 5.909434, 0.0], [0.114281, 9.707337, 0.0], [2.690083, 9.783471, 0.0], [4.265023, 0.043394, 1.532225], [1.565979, 3.841297, 1.532225], [4.141781, 3.917431, 1.532225], [-1.307177, 7.814649, 1.532225], [1.268624, 7.890783, 1.532225], [-1.430419, 11.688685, 1.532225], [2.953961, 3.995037, 0.0], [-0.119357, 7.737042, 0.0], [1.332341, 1.871003, 1.532225], [1.502263, 9.861077, 1.532225], [4.296075, 1.054039, 0.0], [-1.461471, 10.67804, 0.0], [-0.009773, 4.812001, 1.532225], [2.844377, 6.920079, 1.532225]]}}], "superlattice": {"thicknesses_A": {"β-AlIn₀.₂₅Ga₀.₇₅O₃": 10.6, "β-Ga₂O₃": 10.7}, "atoms_held": [2, 5, 9, 12, 16, 19, 22, 25, 29, 32, 36, 39, 44, 47, 50, 53, 58, 61, 64, 67, 71, 74, 78, 81, 85, 88, 93, 96, 100, 103, 107, 110, 113, 116, 121, 124, 127, 130, 135, 138], "structure_before_relaxing_A": {"symbols": ["O", "O", "O", "O", "O", "O", "O", "O", "O", "O", "O", "O", "O", "O", "O", "O", "O", "O", "O", "O", "O", "O", "O", "O", "O", "O", "O", "O", "O", "O", "O", "O", "O", "O", "O", "O", "O", "O", "O", "O", "O", "O", "In", "In", "In", "In", "Al", "Al", "Al", "Al", "Al", "Al", "Al", "Al", "Al", "Al", "Ga", "Ga", "Ga", "Ga", "Al", "Al", "Al", "Ga", "Ga", "Ga", "Ga", "Ga", "Ga", "Ga", "O", "O", "O", "O", "O", "O", "O", "O", "O", "O", "O", "O", "O", "O", "O", "O", "O", "O", "O", "O", "O", "O", "O", "O", "O", "O", "O", "O", "O", "O", "O", "O", "O", "O", "O", "O", "O", "O", "O", "O", "O", "O", "Ga", "Ga", "Ga", "Ga", "Ga", "Ga", "Ga", "Ga", "Ga", "Ga", "Ga", "Ga", "Ga", "Ga", "Ga", "Ga", "Ga", "Ga", "Ga", "Ga", "Ga", "Ga", "Ga", "Ga", "Ga", "Ga", "Ga", "Ga"], "cell": [[5.738, 0.0, 0.0], [-2.903396, 11.732079, 0.0], [0.0, 0.0, 21.323624]], "positions": [[0.172858, 1.751741, 0.0], [0.172858, 1.751741, 3.028014], [0.172858, 1.751741, 6.056028], [0.172858, 1.751741, 9.084042], [2.630339, 1.83887, 3.028014], [2.630339, 1.83887, 6.056028], [2.630339, 1.83887, 9.084042], [0.08072, 5.971603, 0.0], [0.08072, 5.971603, 3.028014], [0.08072, 5.971603, 6.056028], [0.08072, 5.971603, 9.084042], [2.833735, 6.104605, 3.028014], [2.833735, 6.104605, 6.056028], [2.833735, 6.104605, 9.084042], [0.080886, 9.735283, 0.0], [0.080886, 9.735283, 3.028014], [0.080886, 9.735283, 6.056028], [0.080886, 9.735283, 9.084042], [2.658951, 9.824903, 3.028014], [2.658951, 9.824903, 6.056028], [2.658951, 9.824903, 9.084042], [1.325509, 11.683558, 1.514007], [1.325509, 11.683558, 4.542021], [1.325509, 11.683558, 7.570035], [1.431472, 3.708278, 1.514007], [1.431472, 3.708278, 4.542021], [1.431472, 3.708278, 7.570035], [1.431472, 3.708278, 10.598049], [4.324715, 3.861229, 1.514007], [4.324715, 3.861229, 4.542021], [4.324715, 3.861229, 7.570035], [-1.201393, 7.883424, 1.514007], [-1.201393, 7.883424, 4.542021], [-1.201393, 7.883424, 7.570035], [-1.201393, 7.883424, 10.598049], [1.254972, 8.013611, 1.514007], [1.254972, 8.013611, 4.542021], [1.254972, 8.013611, 7.570035], [-1.470219, 11.568715, 1.514007], [-1.470219, 11.568715, 4.542021], [-1.470219, 11.568715, 7.570035], [-1.470219, 11.568715, 10.598049], [2.929046, 4.000389, 0.0], [2.929046, 4.000389, 3.028014], [2.929046, 4.000389, 6.056028], [2.929046, 4.000389, 9.084042], [-0.069162, 7.843979, 3.028014], [-0.069162, 7.843979, 6.056028], [-0.069162, 7.843979, 9.084042], [1.286619, 1.709926, 1.514007], [1.286619, 1.709926, 4.542021], [1.286619, 1.709926, 7.570035], [1.47397, 9.883959, 1.514007], [1.47397, 9.883959, 4.542021], [1.47397, 9.883959, 7.570035], [1.47397, 9.883959, 10.598049], [4.268741, 0.970245, 0.0], [4.268741, 0.970245, 3.028014], [4.268741, 0.970245, 6.056028], [4.268741, 0.970245, 9.084042], [-1.493194, 10.63868, 3.028014], [-1.493194, 10.63868, 6.056028], [-1.493194, 10.63868, 9.084042], [0.037995, 4.925701, 1.514007], [0.037995, 4.925701, 4.542021], [0.037995, 4.925701, 7.570035], [2.886082, 7.134175, 1.514007], [2.886082, 7.134175, 4.542021], [2.886082, 7.134175, 7.570035], [2.886082, 7.134175, 10.598049], [0.144521, 1.948609, 12.130274], [0.144521, 1.948609, 15.194724], [0.144521, 1.948609, 18.259174], [2.720323, 2.024743, 12.130274], [2.720323, 2.024743, 15.194724], [2.720323, 2.024743, 18.259174], [2.720323, 2.024743, 0.0], [0.021279, 5.822645, 12.130274], [0.021279, 5.822645, 15.194724], [0.021279, 5.822645, 18.259174], [2.813325, 5.909434, 12.130274], [2.813325, 5.909434, 15.194724], [2.813325, 5.909434, 18.259174], [2.813325, 5.909434, 0.0], [0.114281, 9.707337, 12.130274], [0.114281, 9.707337, 15.194724], [0.114281, 9.707337, 18.259174], [2.690083, 9.783471, 12.130274], [2.690083, 9.783471, 15.194724], [2.690083, 9.783471, 18.259174], [2.690083, 9.783471, 0.0], [4.265023, 0.043394, 10.598049], [4.265023, 0.043394, 13.662499], [4.265023, 0.043394, 16.726949], [4.265023, 0.043394, 19.791399], [1.565979, 3.841297, 13.662499], [1.565979, 3.841297, 16.726949], [1.565979, 3.841297, 19.791399], [4.141781, 3.917431, 10.598049], [4.141781, 3.917431, 13.662499], [4.141781, 3.917431, 16.726949], [4.141781, 3.917431, 19.791399], [-1.307177, 7.814649, 13.662499], [-1.307177, 7.814649, 16.726949], [-1.307177, 7.814649, 19.791399], [1.268624, 7.890783, 10.598049], [1.268624, 7.890783, 13.662499], [1.268624, 7.890783, 16.726949], [1.268624, 7.890783, 19.791399], [-1.430419, 11.688685, 13.662499], [-1.430419, 11.688685, 16.726949], [-1.430419, 11.688685, 19.791399], [2.953961, 3.995037, 12.130274], [2.953961, 3.995037, 15.194724], [2.953961, 3.995037, 18.259174], [-0.119357, 7.737042, 12.130274], [-0.119357, 7.737042, 15.194724], [-0.119357, 7.737042, 18.259174], [-0.119357, 7.737042, 0.0], [1.332341, 1.871003, 10.598049], [1.332341, 1.871003, 13.662499], [1.332341, 1.871003, 16.726949], [1.332341, 1.871003, 19.791399], [1.502263, 9.861077, 13.662499], [1.502263, 9.861077, 16.726949], [1.502263, 9.861077, 19.791399], [4.296075, 1.054039, 12.130274], [4.296075, 1.054039, 15.194724], [4.296075, 1.054039, 18.259174], [-1.461471, 10.67804, 12.130274], [-1.461471, 10.67804, 15.194724], [-1.461471, 10.67804, 18.259174], [-1.461471, 10.67804, 0.0], [-0.009773, 4.812001, 10.598049], [-0.009773, 4.812001, 13.662499], [-0.009773, 4.812001, 16.726949], [-0.009773, 4.812001, 19.791399], [2.844377, 6.920079, 13.662499], [2.844377, 6.920079, 16.726949], [2.844377, 6.920079, 19.791399]]}, "structure_after_relaxing_A": {"symbols": ["O", "O", "O", "O", "O", "O", "O", "O", "O", "O", "O", "O", "O", "O", "O", "O", "O", "O", "O", "O", "O", "O", "O", "O", "O", "O", "O", "O", "O", "O", "O", "O", "O", "O", "O", "O", "O", "O", "O", "O", "O", "O", "In", "In", "In", "In", "Al", "Al", "Al", "Al", "Al", "Al", "Al", "Al", "Al", "Al", "Ga", "Ga", "Ga", "Ga", "Al", "Al", "Al", "Ga", "Ga", "Ga", "Ga", "Ga", "Ga", "Ga", "O", "O", "O", "O", "O", "O", "O", "O", "O", "O", "O", "O", "O", "O", "O", "O", "O", "O", "O", "O", "O", "O", "O", "O", "O", "O", "O", "O", "O", "O", "O", "O", "O", "O", "O", "O", "O", "O", "O", "O", "O", "O", "Ga", "Ga", "Ga", "Ga", "Ga", "Ga", "Ga", "Ga", "Ga", "Ga", "Ga", "Ga", "Ga", "Ga", "Ga", "Ga", "Ga", "Ga", "Ga", "Ga", "Ga", "Ga", "Ga", "Ga", "Ga", "Ga", "Ga", "Ga"], "cell": [[5.738, 0.0, 0.0], [-2.903396, 11.732079, 0.0], [0.0, 0.0, 21.323624]], "positions": [[0.146103, 1.832239, 0.056298], [0.161242, 1.787653, 3.046978], [0.172858, 1.751741, 6.056028], [0.133434, 1.828792, 9.028637], [2.632618, 1.848927, 3.05207], [2.630339, 1.83887, 6.056028], [2.654002, 1.864597, 9.026623], [0.039486, 5.856252, -0.037954], [0.072757, 5.954398, 3.021555], [0.08072, 5.971603, 6.056028], [0.045277, 5.926933, 9.11321], [2.827562, 6.088967, 3.04501], [2.833735, 6.104605, 6.056028], [2.810296, 6.079243, 9.065884], [0.128052, 9.733962, 0.04464], [0.081744, 9.738137, 3.037185], [0.080886, 9.735283, 6.056028], [0.075466, 9.723945, 9.090291], [2.65941, 9.824961, 3.048358], [2.658951, 9.824903, 6.056028], [2.648993, 9.841274, 9.067323], [1.337914, 11.681398, 1.519165], [1.325509, 11.683558, 4.542021], [1.319588, 11.675386, 7.567747], [1.456422, 3.71697, 1.503472], [1.431472, 3.708278, 4.542021], [1.449687, 3.720194, 7.584469], [1.505877, 3.80051, 10.711277], [4.313826, 3.84524, 1.491617], [4.324715, 3.861229, 4.542021], [4.318086, 3.876589, 7.584711], [-1.230366, 7.878985, 1.579058], [-1.201393, 7.883424, 4.542021], [-1.201552, 7.877522, 7.570015], [-1.256798, 7.847387, 10.553803], [1.255701, 7.994153, 1.591555], [1.254972, 8.013611, 4.542021], [1.251214, 8.004578, 7.566551], [-1.470974, 11.633373, 1.595639], [-1.470219, 11.568715, 4.542021], [-1.473131, 11.577744, 7.561973], [-1.455848, 11.604729, 10.53067], [2.95488, 4.004388, -0.055245], [2.938513, 3.999696, 3.024499], [2.929046, 4.000389, 6.056028], [2.959313, 4.000444, 9.13659], [-0.061012, 7.829362, 3.047192], [-0.069162, 7.843979, 6.056028], [-0.072827, 7.811033, 9.08304], [1.294323, 1.75766, 1.550524], [1.286619, 1.709926, 4.542021], [1.297672, 1.731692, 7.550489], [1.461625, 9.871322, 1.559909], [1.47397, 9.883959, 4.542021], [1.472318, 9.875889, 7.560929], [1.465868, 9.868251, 10.566459], [4.272565, 0.98362, 0.01594], [4.270354, 0.978197, 3.031974], [4.268741, 0.970245, 6.056028], [4.27058, 0.957978, 9.08128], [-1.493847, 10.630644, 3.051764], [-1.493194, 10.63868, 6.056028], [-1.494885, 10.62716, 9.054268], [0.038629, 4.887516, 1.521966], [0.037995, 4.925701, 4.542021], [0.047009, 4.918534, 7.572006], [2.869985, 7.115881, 1.531145], [2.886082, 7.134175, 4.542021], [2.885811, 7.124653, 7.572837], [2.854306, 7.037314, 10.620835], [0.137814, 1.861984, 12.131186], [0.144521, 1.948609, 15.194724], [0.144353, 1.902112, 18.253808], [2.705773, 1.993607, 12.129798], [2.720323, 2.024743, 15.194724], [2.704299, 2.003955, 18.259589], [2.649071, 1.866219, 0.062368], [0.049352, 5.885486, 12.165336], [0.021279, 5.822645, 15.194724], [0.041031, 5.865956, 18.22765], [2.820437, 5.943701, 12.110135], [2.813325, 5.909434, 15.194724], [2.819798, 5.922103, 18.274904], [2.823066, 6.090376, 0.020011], [0.124239, 9.724419, 12.086373], [0.114281, 9.707337, 15.194724], [0.119698, 9.722302, 18.244721], [2.647449, 9.773751, 12.057112], [2.690083, 9.783471, 15.194724], [2.689097, 9.763213, 18.264869], [2.65395, 9.766136, 0.075953], [4.241756, -0.03071, 10.62235], [4.255186, 0.028503, 13.676363], [4.265023, 0.043394, 16.726949], [4.258161, 0.029916, 19.778152], [1.557897, 3.834324, 13.665771], [1.565979, 3.841297, 16.726949], [1.513668, 3.798932, 19.691163], [4.232485, 3.893151, 10.77683], [4.143657, 3.926798, 13.684686], [4.141781, 3.917431, 16.726949], [4.223818, 3.871982, 19.629276], [-1.315346, 7.841006, 13.660588], [-1.307177, 7.814649, 16.726949], [-1.291771, 7.873502, 19.784391], [1.263576, 7.979874, 10.539388], [1.269681, 7.904902, 13.659786], [1.268624, 7.890783, 16.726949], [1.257521, 7.92632, 19.789322], [-1.441367, 11.655302, 13.641144], [-1.430419, 11.688685, 16.726949], [-1.456036, 11.633732, 19.807387], [2.935841, 3.990811, 12.185309], [2.953961, 3.995037, 15.194724], [2.937918, 3.9846, 18.212872], [-0.122665, 7.78354, 12.127379], [-0.119357, 7.737042, 15.194724], [-0.112842, 7.771359, 18.245891], [-0.111018, 7.782579, -0.000323], [1.28542, 1.789773, 10.58725], [1.326011, 1.839777, 13.654376], [1.332341, 1.871003, 16.726949], [1.284955, 1.805885, 19.805315], [1.510679, 9.860932, 13.648571], [1.502263, 9.861077, 16.726949], [1.508686, 9.87366, 19.811884], [4.269167, 1.011961, 12.130559], [4.296075, 1.054039, 15.194724], [4.280041, 1.04919, 18.254182], [-1.487989, 10.649535, 12.096241], [-1.461471, 10.67804, 15.194724], [-1.467621, 10.667536, 18.253902], [-1.485179, 10.657713, 0.042948], [0.008739, 4.883688, 10.63964], [-0.010254, 4.823116, 13.661538], [-0.009773, 4.812001, 16.726949], [0.002504, 4.852309, 19.740016], [2.843913, 6.92882, 13.66278], [2.844377, 6.920079, 16.726949], [2.852873, 7.005451, 19.762785]]}}, "run_times": ["r²SCAN relaxation of a strained layer in the DFT code, 2 runs (20 atoms): 20 to 83 s each on 16 vCPUs (AMD EPYC, Intel Xeon).", "r²SCAN bands and permittivity of a strained layer in the DFT code, 2 runs (20 atoms): 316 to 478 s each on 16 vCPUs (AMD EPYC, Intel Xeon).", "r²SCAN, HSE06, dielectric-dependent hybrid and spin–orbit levels of a strained layer in the DFT code, 2 runs (20 atoms): 64 to 75 s each on 16 vCPUs (AMD EPYC).", "r²SCAN relaxation of the superlattice (140 atoms): 747 s on 16 vCPUs (Intel Xeon)."]}